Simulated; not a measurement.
{"formula": "C13H17Cl2N5O2Pt", "space_group": "P-1", "property": "orbital make-up of the electronic states", "method": {"name": "r²SCAN+rVV10, with Löwdin's projections of the states", "program": "our DFT code", "known_error": "In our tests on 61 crystals, our DFT code and VASP agreed within 0.05 eV on a centre and 1 point on a share nine times in ten, but another choice of orbitals often changes a share by 10 to 60% of itself, and typically moves a centre by 0.1 eV, or by 0.3 for an early metal's d and 0.7 for a metal's p."}, "notes": ["Our DFT code projects the states on free atoms' orbitals, made orthogonal by Löwdin's method, and our own script averages over energy, so counts and shares are approximate.", "A shell's centre is the mean energy of the middle 80% of its filled states, over all its element's atoms, and its marks are the means around their 10% and 90% points. Its count includes its share of the bonds, so a formally empty shell has one too.", "Energies are from the valence-band top, and states are counted down to −12 eV. A shell may have gaps between its marks, so its centre is a mean and needn't be a level. Weight in a distant band can pull a mark far out, and the centre too.", "The shares of the highest filled and the lowest empty state are means over any states that are degenerate with them. Those within 0.3 eV can differ, since a flatter band nearby can outweigh that state.", "The rest of the states lies in shells that aren't named, such as most elements' outer s, or in no orbital, as between the atoms. Most metals' empty p shells aren't projected on, so their neighbours' counts and shares take in part of that weight.", "These states are calculated without spin–orbit coupling, which would split Pt 5d.", "The remaining notes are on the crystal's structure and ground state.", "With spin–orbit coupling a gap in r²SCAN+rVV10 is usually too narrow, so it needn't be nearer the real one than the gap without."], "caution": "Some of these results are doubtful; see the notes after them.", "structure": {"cell": {"a": 6.61, "b": 11.542, "c": 12.196, "alpha": 66.63, "beta": 78.86, "gamma": 75.46}, "sites": [["Pt", "2i", 0.2452, 0.0113, 0.0128], ["C", "2i", -0.0083, 0.2403, 0.3026], ["C", "2i", 0.1919, 0.4105, 0.8915], ["C", "2i", 0.1943, 0.6489, 0.4426], ["C", "2i", 0.2244, 0.3875, 0.786], ["C", "2i", 0.2423, 0.2546, 0.8225], ["C", "2i", 0.2812, 0.1641, 0.7622], ["C", "2i", 0.3147, 0.6285, 0.0496], ["C", "2i", 0.3113, 0.188, 0.6401], ["C", "2i", 0.326, 0.8206, 0.9097], ["C", "2i", 0.3316, 0.9399, 0.8073], ["C", "2i", 0.3457, 0.6914, 0.9263], ["C", "2i", 0.3553, 0.0839, 0.6032], ["C", "2i", 0.3678, 0.9585, 0.6861], ["O", "2i", 0.1324, 0.3045, 0.2054], ["O", "2i", 0.1653, 0.6287, 0.3391], ["N", "2i", 0.1912, 0.2975, 0.9845], ["N", "2i", 0.2207, 0.2019, 0.9445], ["N", "2i", 0.2793, 0.7161, 0.1017], ["N", "2i", 0.2858, 0.8327, 0.0184], ["N", "2i", 0.2907, 0.042, 0.8409], ["H", "2i", 0.0528, 0.8313, 0.7204], ["H", "2i", 0.0698, 0.1908, 0.3848], ["H", "2i", 0.0794, 0.6092, 0.5179], ["H", "2i", 0.149, 0.692, 0.6817], ["H", "2i", 0.1743, 0.2824, 0.076], ["H", "2i", 0.1662, 0.4993, 0.9065], ["H", "2i", 0.17, 0.7522, 0.4202], ["H", "2i", 0.2296, 0.3293, 0.2404], ["H", "2i", 0.235, 0.4572, 0.6958], ["H", "2i", 0.2306, 0.5391, 0.3482], ["H", "2i", 0.2438, 0.7005, 0.1935], ["H", "2i", 0.3026, 0.2849, 0.5744], ["H", "2i", 0.3163, 0.5287, 0.1053], ["H", "2i", 0.3534, 0.6053, 0.469], ["H", "2i", 0.3816, 0.6514, 0.8568], ["H", "2i", 0.3794, 0.1028, 0.5078], ["H", "2i", 0.4035, 0.8758, 0.6594], ["Cl", "2i", 0.1902, 0.9713, 0.2156], ["Cl", "2i", 0.4069, 0.3692, 0.3368]], "relaxed_in": "r²SCAN+rVV10", "starting_structure": "a measured one from the Crystallography Open Database"}, "values": {"filled_shells": {"Pt 5d": {"electrons_per_atom": 8.4, "centre_eV": -2.76, "lower_mark_eV": -6.8, "upper_mark_eV": -0.7}, "C 2p": {"electrons_per_atom": 2.7, "centre_eV": -5.8, "lower_mark_eV": -9.7, "upper_mark_eV": -2.2}, "O 2p": {"electrons_per_atom": 4.5, "centre_eV": -4.5, "lower_mark_eV": -8.0, "upper_mark_eV": -1.7}, "N 2p": {"electrons_per_atom": 3.3, "centre_eV": -6.78, "lower_mark_eV": -11.0, "upper_mark_eV": -2.4}, "H 1s": {"electrons_per_atom": 0.6, "centre_eV": -6.56, "lower_mark_eV": -10.4, "upper_mark_eV": -3.1}, "Cl 3p": {"electrons_per_atom": 5.6, "centre_eV": -2.11, "lower_mark_eV": -3.8, "upper_mark_eV": -1.2}}, "shares_within_0.3_eV_of_the_valence_band_top_percent": {"Pt 5d": 78, "N 2p": 5, "Cl 3p": 3, "C 2p": 1, "the rest": 13}, "shares_within_0.3_eV_of_the_conduction_band_bottom_percent": {"C 2p": 46, "N 2p": 40, "Pt 5d": 5, "Cl 3p": 1, "the rest": 7}, "shares_of_the_highest_filled_state_percent": {"Pt 5d": 80, "N 2p": 5, "Cl 3p": 2, "C 2p": 1, "the rest": 13}, "shares_of_the_lowest_empty_state_percent": {"C 2p": 44, "N 2p": 40, "Pt 5d": 5, "Cl 3p": 1, "the rest": 10}}, "ground_state": {"method": "r²SCAN+rVV10", "program": "our DFT code", "energy_above_hull_meV_per_atom": 245, "magnetic_order": "none"}, "notes_on_the_results": {"notes": ["What a shell has below the lowest energy that is counted, as in the 2s bands of N, O and F, is left out, so its count can be short. That limit may run through a band here, so the marks and centres of N 2p and H 1s may depend on it.", "The remaining notes are on the crystal's structure and ground state.", "Its volume ends 7% smaller than in the measured structure from which it began. The calculation leaves out thermal and zero-point expansion.", "The ground state's band edges weren't searched for again with spin–orbit coupling, so its gap with that may be too wide.", "In our tests on crystals of molecules, so narrow a gap in r²SCAN+rVV10 was typically 25 to 40% narrower than HSE06's."]}, "run_times": {"this_property": ["Our DFT code, r²SCAN+rVV10 single point with density of states (80 atoms, 36 k-points, 270-point k-mesh for the density of states): 6.1 min on 16 vCPUs (Intel Xeon)."]}}